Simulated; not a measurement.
{"formula": "RuPt2Au", "space_group": "R-3m", "property": "Bader charges", "method": {"name": "r²SCAN, with Bader's analysis of the density", "program": "our DFT code", "known_error": "In our tests on over 100 crystals, our DFT code's and VASP's mean charges of an element differed by 0.01 e in the median, and by about 0.3 e at most, in perchlorates, where our DFT code's match a calculation with all the electrons."}, "notes": ["A Bader charge is not an oxidation state: in a salt it's usually smaller, and in an alloy it also counts how the atoms share the space.", "Our own script averages the atoms' charges, and gives any maximum of the density on a bond between two like atoms of a non-metal or metalloid to those atoms.", "Electrons between the atoms, as in an electride, count as an atom's unless the density has a maximum there.", "The values leave out spin–orbit coupling."], "structure": {"cell": {"a": 2.779, "c": 27.6}, "sites": [["Ru", "3a", 0, 0, 0], ["Pt", "6c", 0, 0, 0.2551], ["Au", "3b", 0, 0, 0.5]], "relaxed_in": "r²SCAN", "starting_structure": "a calculated one from the Alexandria database"}, "values": {"mean_charges_e": {"Ru": 0.34, "Pt": -0.16, "Au": -0.01}, "mean_basin_volumes_Å3": {"Ru": 13.4, "Pt": 15.9, "Au": 16.2}}, "ground_state": {"method": "r²SCAN", "program": "our DFT code", "energy_above_hull_meV_per_atom": 81, "magnetic_order": "none"}, "run_times": {"this_property": ["Our DFT code, r²SCAN single point with Bader charges (4 atoms, 3,456 k-points): 21 s on 4 vCPUs (Intel Xeon)."]}}